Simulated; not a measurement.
{"formula": "Ni2NbBO6", "space_group": "Pnma", "property": "orbital make-up of the electronic states", "method": {"name": "r²SCAN+U (U = 2.4 eV on Ni), with Löwdin's projections of the states", "program": "our DFT code", "known_error": "In our tests on eleven compounds of Cr to Ni, VASP's U, which acts on other orbitals than our DFT code's, gave the d states 1 to 9 points more of the valence edge, in one made the lowest empty state another band's, and moved the d states' centre up by up to 0.4 eV and the anion's p down by up to 0.6 in the five where those were compared, while another choice of orbitals often changes a share by 10 to 60% of itself."}, "notes": ["Our DFT code projects the states on free atoms' orbitals, made orthogonal by Löwdin's method, and our own script averages over energy, so counts and shares are approximate.", "A shell's centre is the mean energy of the middle 80% of its filled states, over all its element's atoms, and its marks are the means around their 10% and 90% points. Its count includes its share of the bonds, so a formally empty shell has one too.", "What a shell has below the lowest energy that is counted, as in the 2s bands of N, O and F, is left out, so its count can be short.", "Energies are from the valence-band top, and states are counted down to −12 eV. A shell may have gaps between its marks, so its centre is a mean and needn't be a level. Weight in a distant band can pull a mark far out, and the centre too.", "The U lowers the filled states of the shell that it acts on and raises the empty ones, so these figures depend on its size.", "The shares of the highest filled and the lowest empty state are means over any states that are degenerate with them. Those within 0.3 eV can differ, since a flatter band nearby can outweigh that state.", "The rest of the states lies in shells that aren't named, such as most elements' outer s, or in no orbital, as between the atoms. Most metals' empty p shells aren't projected on, so their neighbours' counts and shares take in part of that weight.", "The remaining notes are on the crystal's structure and ground state.", "In our tests on oxides of divalent Mn or Ni, the gap in r²SCAN with a U was mostly too narrow, by up to 1.8 eV.", "r²SCAN+U can choose the wrong magnetic order, or give one to a crystal that really has none."], "values": {"filled_shells": {"Ni 3d": {"electrons_per_atom": 8.2, "centre_eV": -2.42, "lower_mark_eV": -5.2, "upper_mark_eV": -0.7}, "Nb 4d": {"electrons_per_atom": 2.5, "centre_eV": -4.04, "lower_mark_eV": -6.4, "upper_mark_eV": -1.3}, "B 2p": {"electrons_per_atom": 0.9, "centre_eV": -5.58, "lower_mark_eV": -6.8, "upper_mark_eV": -2.8}, "O 2p": {"electrons_per_atom": 5.0, "centre_eV": -3.3, "lower_mark_eV": -6.3, "upper_mark_eV": -0.7}}, "shares_within_0.3_eV_of_the_valence_band_top_percent": {"O 2p": 67, "Ni 3d": 28, "Nb 4d": 2, "the rest": 2}, "shares_within_0.3_eV_of_the_conduction_band_bottom_percent": {"Nb 4d": 59, "Ni 3d": 20, "O 2p": 14, "B 2p": 1, "the rest": 5}, "shares_of_the_highest_filled_state_percent": {"O 2p": 72, "Ni 3d": 25, "Nb 4d": 1, "the rest": 2}, "shares_of_the_lowest_empty_state_percent": {"Nb 4d": 62, "Ni 3d": 19, "O 2p": 13, "B 2p": 1, "the rest": 5}}, "structure": {"cell": {"a": 10.091, "b": 8.633, "c": 4.496}, "sites": [["Ni", "8d", 0.1354, 0.0701, 0.0207], ["Nb", "4c", 0.4195, 0.25, 0.0251], ["B", "4c", 0.2261, 0.25, 0.5909], ["O", "4c", 0.0844, 0.25, 0.7168], ["O", "4c", 0.2271, 0.25, 0.2721], ["O", "8d", 0.0393, 0.5836, 0.7587], ["O", "8d", 0.2081, 0.6158, 0.2404]], "relaxed_in": "r²SCAN+U (U = 2.4 eV on Ni)", "starting_structure": "a measured one from the Crystallography Open Database"}, "ground_state": {"method": "r²SCAN+U", "program": "our DFT code", "energy_above_hull_meV_per_atom": 0, "magnetic_order": "antiferromagnetic"}, "run_times": {"this_property": ["Our DFT code, r²SCAN+U single point with density of states (40 atoms, 54 k-points, 546-point k-mesh for the density of states, spin-polarised): 7.3 min on 16 vCPUs (AMD EPYC)."]}}